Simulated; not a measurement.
{"formula": "K2MgPb", "space_group": "Cmcm", "property": "effective masses", "method": {"name": "r²SCAN without spin–orbit coupling or phonons, as the bare bands' conductivity masses, averaged over each edge's carriers at 300 K", "program": "The DFT code and BoltzTraP2 26.3.1", "known_error": "Our tests don't cover masses that fail their checks, or that are from a gap under 0.1 eV."}, "notes": ["Carrier masses, by BoltzTraP2 on the DFT code's bands in r²SCAN without spin–orbit coupling, whose gap is 0.09 eV. They are averaged over the carriers in all of a band edge's valleys at 300 K, with one relaxation time. Below, k is in the reciprocal axes of the conventional cell. The figures in these notes are only a guide, and aren't given as values.", "The remaining notes are on the crystal's structure and ground state.", "The ground state's two gaps alone don't show whether spin–orbit coupling has inverted the bands.", "Without spin–orbit coupling, the gap in r²SCAN of a compound of Pb, Bi or Po can be far wider than the real one, as it is in PbTe and Bi₂Te₃."], "caution": "Some of these results are doubtful; see the notes after them.", "values": {"electron_mass_mₑ": null, "hole_mass_mₑ": null}, "structure": {"cell": {"a": 11.112, "b": 8.805, "c": 6.538}, "sites": [["K", "8g", 0.1717, 0.3621, 0.25], ["Mg", "4a", 0, 0, 0], ["Pb", "4c", 0, 0.7371, 0.25]], "relaxed_in": "r²SCAN", "starting_structure": "a calculated one, made by putting other elements into a structure from the Materials Project or the Crystallography Open Database and relaxing it with the learned potential PET-OMat"}, "ground_state": {"method": "r²SCAN", "program": "dft", "energy_above_hull_meV_per_atom": 0, "magnetic_order": "none"}, "notes_on_the_results": {"notes": ["Electrons, whose edge lies at Γ: 0.072 mₑ along c, 0.12 along a and 0.16 along b, with a harmonic mean of 0.11. Their density-of-states mass, with all bands and valleys, is 0.10 mₑ. At the edge's own wavevector, the next band lies 0.25 eV higher. Among the states within 0.1 eV of the edge, that vertical distance falls to about 0.18 eV.", "Holes, whose edge lies at the zone-boundary point k = (1, 0, 0): 0.49 mₑ along a, 0.91 along c and 3.48 along b, with a harmonic mean of 0.87. Their density-of-states mass, with all bands and valleys, is 1.10 mₑ. At the edge's own wavevector, the next band lies 0.30 eV lower. Among the states within 0.1 eV of the edge, that vertical distance falls to about 0.22 eV.", "With a gap under 0.1 eV the masses are unsure, since a slight error in the levels could close it, or change a light mass greatly."]}, "run_times": {"this_property": ["r²SCAN single point with band energies (8 atoms, 144 k-points, bands at 39 k-points): 21 s on 4 vCPUs (AMD EPYC).", "r²SCAN single point with band energies, 5 runs (8 atoms, 144 k-points): from 8 s (bands at 128 k-points) to 23 s (bands at 320 k-points) on 16 vCPUs, summing to 77 s.", "BoltzTraP2, band interpolation and Boltzmann transport (8 atoms, 5 bands, 623 irreducible k-points): 22 s on 4 vCPUs (AMD EPYC).", "Together these used 23 vCPU-minutes."]}}